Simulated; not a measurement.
{"subject": "Diffusion of one Pd adatom on Ta(110)", "series": ["Adatoms on Ta(110), in which the adatom changes", "Pd adatoms on metals' bcc (110) faces, in which the substrate's metal changes"], "substrate": "The cell has Ta₆₄ and one adatom, in 11.41 × 11.41 Å at 109°, and is 22.5 Å high. It was cut from the bcc crystal (a = 3.294 Å in r²SCAN+rVV10), with close-packed rows along x, and its lowest 32 atoms are held. The clean slab was relaxed in each semilocal method, also from one random shake, which found nothing lower by over 0.02 eV. No other reconstruction was tried, whatever the real face does.", "method": {"r²SCAN+rVV10": "Plane-wave PAW in the DFT code, with a cutoff of 450 eV (the middle of a smooth one), 3 × 3 k-points centred on Γ, Gaussian smearing of 0.15 eV extrapolated to zero, and a dipole correction. Sites and saddles were run without spin, unless a test of each found a lower magnetic state. Each site and saddle is converged to 0.03 eV/Å on DFT's own forces, and each saddle's DFT curvature along its path is negative or nearly zero, unless a doubt says otherwise. Forces had an SCF tolerance of 1e-6 eV an atom, which is looser than the default. Each energy had the default, and the program's search for lower electronic states.", "PBEsol": "Converged in the same way at its own lattice constant (-0.4%), with a cutoff of 420 eV. Its points began at r²SCAN+rVV10's, and it had no search of its own for other sites or paths.", "RPBE": "Converged in the same way at its own lattice constant (+1.4%), with a cutoff of 420 eV. Its points began at r²SCAN+rVV10's, and it had no search of its own for other sites or paths.", "search": "The learned potential PET-MAD-S v1.6.0 and then PET-OMAD-S v1.0.0, corrected to this case's 10 r²SCAN+rVV10 points, proposed the structures. From 6 unlike places it found 1 site and traced 2 paths between sites, and 2 exchanges with one surface atom, of which DFT followed the lowest if it came within about 0.6 eV of the hops. Every energy here is DFT's, but which sites a saddle joins, and the stability of each point in other directions, rest on that corrected potential. An exchange that DFT didn't follow can still end far below the adatom's lowest site.", "left_out": "The energies have no zero-point or thermal part, and no spin–orbit coupling. The cell is neutral, and the surface has no defects but those named."}, "known_errors": ["Against 87 measured barriers on flat faces, mostly of metals, r²SCAN+rVV10's median error is 26% (0.08 eV), more often too high than too low, which misses our mark of 20%. Between cases that share an adatom or a substrate and differ by over 0.1 eV, it has the right order in 169 of 186 pairs, with a mean error of 47% of the mean difference. The measurements have errors too, and those of different laboratories sometimes differ severalfold. On the 67 that all three have, the median errors are 25% in r²SCAN+rVV10, 26% in PBEsol and 19% in RPBE.", "Against 26 measured adsorption energies of metal atoms, nearly all on metals, r²SCAN+rVV10's median error is 26% (0.53 eV; always guessing the measured median gives 15%), and it binds too strongly in 21. That misses our mark of 10%.", "A harder search from other starts, begun on another potential, was made for 24 random cases of this sort. It changed none of 31 barriers by over 0.03 eV, and 2 more had a value in only one of the searches. Rearranged structures are only met by chance, and it met one over 0.1 eV below the usual search's lowest in 1 of those cases. In one its lowest site was 1.6 eV (20%) higher.", "In 15 random cases on flat metals, two more layers with a finer k-mesh and more vacuum changed barriers by a mean of 0.01 eV (2% of their mean size) and at most 0.03 eV, and adsorption energies by a mean of 0.04 eV (1% or less of their mean size) and at most 0.14 eV. In 1 case the larger cell gave no barrier. In one more the two cells' lowest sites were unlike structures, 2.8 eV apart.", "In 11 random cases on flat metals, a wider cell changed barriers by a mean of 0.01 eV (3% of their mean size) and at most 0.07 eV, and adsorption energies by a mean of 0.04 eV (1% of their mean size) and at most 0.11 eV. In one more the two cells' lowest sites were unlike structures, 1.1 eV apart."], "meanings": "An adsorption energy is from the clean slab and the free atom, and is negative where the atom binds. A barrier for hopping is the highest saddle on the lowest route that was found from the adatom's lowest site to a copy of it, less that site's energy. A structure counts as rearranged, and not as a site, if an atom of the slab has left its place, or if the adatom lies over 2 Å below where it would touch the slab from above (by covalent radii).", "energies_eV": {"barrier for hopping, in the easiest direction": {"r²SCAN+rVV10": 0.521, "PBEsol": 0.533, "RPBE": 0.479}, "adsorption energy": {"r²SCAN+rVV10": -5.482, "PBEsol": -5.4, "RPBE": -4.389}}, "agreement_between_methods": ["The barrier for hopping spans 0.054 eV among these 3 methods, or 11% of their mean size.", "The adsorption energy spans 1.093 eV among these 3 methods, or 21% of their mean size.", "They agree on the sign of each energy that more than one of them gives."], "rates_per_second": {"about": "At 25, 100, 250 and 400 °C, for crossing one copy of that saddle from the site that its barrier counts from, by transition-state theory with no tunnelling or recrossing. Every method takes r²SCAN+rVV10's prefactors, which treat the adatom alone, on a held slab, as a quantum harmonic oscillator. The prefactors haven't been checked against measurements, and an error of 0.1 eV in a barrier changes a rate 49-fold at 25 °C and 5.6-fold at 400 °C.", "hopping, in the easiest direction": {"prefactor": "1.5e12, 1.5e12, 1.5e12, 1.5e12 (from vibrations of 1.4, 3.2 and 5.2 THz at the site, and 3.1 and 5.3 THz across the saddle)", "r²SCAN+rVV10": "2.3e3, 1.3e5, 1.4e7, 1.8e8", "PBEsol": "1.4e3, 9.2e4, 1.1e7, 1.5e8", "RPBE": "1.2e4, 4.9e5, 3.5e7, 3.8e8", "fastest_over_slowest": "8.2, 5.4, 3.3, 2.5"}}, "routes_in_r²SCAN+rVV10": {"barrier for hopping, in the easiest direction": "Routes of this height span the whole plane. On the corrected potential one of them has 1 move, of 2.9 Å, and advances by (2.9, 0.0) Å."}, "sites_and_saddles_in_r²SCAN+rVV10": {"lowest site": {"place": "a long bridge (the lattice's own site)", "nearest_neighbours_A": "2 Ta at 2.56, 2 Ta at 2.93", "height_over_the_clean_slab's_outermost_atom_A": 1.9, "most_displaced_atom_of_the_slab": "Ta, by 0.09 Å", "adatom's_Bader_charge_e": -0.8, "adatom's_Hirshfeld_moment_muB": 0.0, "change_in_the_work_function_eV": -0.22, "atoms_around_the_adatom_A": "Pd 0.00 0.00 0.00; Ta 1.00 1.41 -1.89; Ta -1.00 -1.41 -1.89; Ta -1.85 1.31 -1.85; Ta 1.86 -1.31 -1.85; Ta 0.00 0.00 -4.12"}, "saddle of the hop": {"energy_over_the_lowest_site_eV": 0.521, "place": "a short bridge", "nearest_neighbours_A": "2 Ta at 2.51", "height_over_the_clean_slab's_outermost_atom_A": 1.97, "most_displaced_atom_of_the_slab": "Ta, by 0.11 Å", "adatom's_Bader_charge_e": -0.75, "adatom's_Hirshfeld_moment_muB": 0.0, "change_in_the_work_function_eV": -0.21, "adatom's_rough_share_of_the_motion_along_the_path": 0.97, "atoms_around_the_adatom_A": "Pd 0.00 0.00 0.00; Ta -0.49 1.44 -2.00; Ta 0.49 -1.44 -2.00; Ta -2.33 -1.31 -1.88; Ta 2.33 1.31 -1.88; Ta -3.34 1.35 -1.95; Ta 3.34 -1.35 -1.95"}}, "clean_surface": {"work_function_eV": {"r²SCAN+rVV10": 4.99, "PBEsol": 4.88, "RPBE": 4.65}, "top_layer's_d_band_centre_from_the_Fermi_level_eV": {"r²SCAN+rVV10": {"Ta": 1.23}}}, "free_atom": {"moment_muB": {"r²SCAN+rVV10": 0.0, "PBEsol": 0.0, "RPBE": 0.0}}, "run_times": ["r²SCAN+rVV10 relaxation of a bulk metal in the DFT code (1 atoms): 12 s on 8 vCPUs (AMD EPYC).", "r²SCAN+rVV10 relaxation of a clean slab (64 atoms): 846 s on 16 vCPUs (AMD EPYC).", "search for sites and paths on the learned potential PET-MAD-S v1.6.0 (65 atoms): 81 s on 8 vCPUs (Intel Xeon).", "r²SCAN+rVV10 single points that steer the search in the DFT code, 3 runs (65 atoms): 73 to 300 s each on 16 vCPUs (AMD EPYC).", "search for sites and paths on the learned potential PET-OMAD-S v1.0.0, corrected to the DFT points so far, 4 runs (65 atoms): 65 to 122 s each on 8 vCPUs (AMD EPYC, Intel Xeon).", "r²SCAN+rVV10 points that settle a minimum, and its search for lower states, in the DFT code (65 atoms): 970 s on 16 vCPUs (AMD EPYC).", "r²SCAN+rVV10 points that settle a saddle, and its search for lower states, in the DFT code (65 atoms): 1,205 s on 16 vCPUs (AMD EPYC).", "r²SCAN+rVV10 single point of a clean slab, with the search for lower states, in the DFT code (64 atoms): 767 s on 16 vCPUs (AMD EPYC).", "r²SCAN+rVV10 states of a free atom in the DFT code (1 atoms): 108 s on 8 vCPUs (AMD EPYC).", "r²SCAN+rVV10 single points for the adatom's vibrations in the DFT code, 2 runs (65 atoms): 318 to 410 s each on 16 vCPUs (AMD EPYC).", "PBEsol relaxation of a bulk metal in the DFT code (1 atoms): 8 s on 8 vCPUs (AMD EPYC).", "PBEsol relaxation of a clean slab, 2 runs (64 atoms): 30 to 420 s each on 16 vCPUs (AMD EPYC).", "PBEsol single point of a clean slab, with the search for lower states, in the DFT code (64 atoms): 391 s on 16 vCPUs (AMD EPYC).", "PBEsol states of a free atom in the DFT code (1 atoms): 14 s on 8 vCPUs (AMD EPYC).", "PBEsol points that settle a minimum, and its search for lower states, in the DFT code (65 atoms): 373 s on 16 vCPUs (AMD EPYC).", "PBEsol points that settle a saddle, and its search for lower states, in the DFT code (65 atoms): 469 s on 16 vCPUs (AMD EPYC).", "RPBE relaxation of a bulk metal in the DFT code (1 atoms): 9 s on 8 vCPUs (AMD EPYC).", "RPBE relaxation of a clean slab, 2 runs (64 atoms): 38 to 529 s each on 16 vCPUs (AMD EPYC).", "RPBE single point of a clean slab, with the search for lower states, in the DFT code (64 atoms): 413 s on 16 vCPUs (AMD EPYC).", "RPBE states of a free atom in the DFT code (1 atoms): 18 s on 8 vCPUs (AMD EPYC).", "RPBE points that settle a minimum, and its search for lower states, in the DFT code (65 atoms): 518 s on 16 vCPUs (AMD EPYC).", "RPBE points that settle a saddle, and its search for lower states, in the DFT code (65 atoms): 543 s on 16 vCPUs (AMD EPYC)."]}